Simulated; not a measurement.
{"formula": "CaFeP2O7", "space_group": "P2_1/c", "property": "band gap", "method": {"name": "HSE06, without phonons or spin–orbit coupling", "program": "dft", "known_error": "In our tests on 44 magnetic insulators of 3d metals, HSE06 missed the measured gap, mostly an edge of absorption, by 0.7 eV on average, and was usually too wide."}, "notes": ["Excitations within a partly filled d shell can absorb light far below this gap.", "Coordinates of k are in the reciprocal axes of the conventional cell.", "The remaining notes are on the crystal's structure and ground state.", "r²SCAN+U can choose the wrong magnetic order, or give one to a crystal that really has none."], "caution": "The crystal's structure or ground state is in some doubt; see the notes after the results.", "values": {"band_gap_eV": 4.11, "gap_type": "indirect", "valence_top_at": "zone-boundary point k = (0.5, 0.5, 0)", "conduction_bottom_at": "Γ", "least_direct_gap_eV": 4.15, "least_direct_gap_at": "zone-boundary point k = (0.5, 0.5, −0.5)", "sizes_of_the_largest_moments_within_atomic_spheres_μB": {"Fe": 3.5}}, "structure": {"cell": {"a": 7.395, "b": 8.741, "c": 9.12, "beta": 117.48}, "sites": [["Ca", "4e", 0.2379, 0.052, 0.3857], ["Fe", "4e", 0.2648, 0.0671, 0.8785], ["P", "4e", 0.0307, 0.7486, 0.9675], ["P", "4e", 0.4616, 0.7314, 0.2701], ["O", "4e", 0.0264, 0.106, 0.6431], ["O", "4e", 0.0542, 0.6085, 0.3844], ["O", "4e", 0.1061, 0.2336, 0.9512], ["O", "4e", 0.2494, 0.6943, 0.1103], ["O", "4e", 0.3867, 0.2382, 0.2982], ["O", "4e", 0.4504, 0.6215, 0.8536], ["O", "4e", 0.4909, 0.5913, 0.3802]], "relaxed_in": "r²SCAN+U (U = 2.5 eV on Fe)", "starting_structure": "a calculated one from the Materials Project"}, "ground_state": {"method": "r²SCAN+U", "program": "dft", "energy_above_hull_meV_per_atom": 20, "band_gap_eV": 3.4, "magnetic_order": "antiferromagnetic"}, "notes_on_the_results": {"notes": ["The remaining notes are on the crystal's structure and ground state.", "The crystal lies 20 meV per atom above another structure of this formula, one from the Materials Project in space group P-1."]}, "run_times": {"this_property": ["HSE06 single point with band energies (44 atoms, 12 k-points, bands at 6 k-points, spin-polarised): 75 s on 16 vCPUs (AMD EPYC)."]}}